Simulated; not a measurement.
{"formula": "La8Co3Au2", "space_group": "C2/m", "property": "electric field gradients and quadrupole couplings", "method": {"name": "r²SCAN", "program": "dft", "known_error": "These runs use's own PAW data, which differ from the ground state's."}, "notes": ["The gradients are for atoms at rest. Vzz is the tensor's principal value of largest size. A coupling is the size of eQVzz/h, for the isotope's tabulated quadrupole moment Q (Stone, IAEA, INDC(NDS)-0833, 2021). A site's number counts its element's sites in the structure's order.", "Spin–orbit coupling is left out, which can move the gradients at and beside Au. In our tests it moved some heavy elements' by next to nothing, and Bi's in Bi₂Se₃ by over half.", "The remaining notes are on the crystal's structure and ground state.", "r²SCAN puts the magnetic metals Cr, Fe and Co too low in energy beside many of their compounds, so one that has been made can seem unstable, most of all where that element is among its competing phases."], "caution": "Some of these results are doubtful; see the notes after them.", "values": {"sites": {"La1": {"Vzz_1e21_V_per_m2": -7.09, "asymmetry": 0.49, "isotope": "139La", "quadrupole_coupling_size_MHz": 35.3, "highest_NQR_line_MHz": 7.38}, "La2": {"Vzz_1e21_V_per_m2": -5.38, "asymmetry": 0.29, "isotope": "139La", "quadrupole_coupling_size_MHz": 26.8, "highest_NQR_line_MHz": 5.69}, "La3": {"Vzz_1e21_V_per_m2": 6.14, "asymmetry": 0.49, "isotope": "139La", "quadrupole_coupling_size_MHz": 30.6, "highest_NQR_line_MHz": 6.39}, "Co1": {"Vzz_1e21_V_per_m2": -3.62, "asymmetry": 0.0, "isotope": "59Co", "quadrupole_coupling_size_MHz": 36.8, "highest_NQR_line_MHz": 7.88}, "Co2": {"Vzz_1e21_V_per_m2": -1.9, "asymmetry": 0.88, "isotope": "59Co", "quadrupole_coupling_size_MHz": 19.3, "highest_NQR_line_MHz": 3.8}, "Au": {"Vzz_1e21_V_per_m2": 7.16, "asymmetry": 0.41, "Vzz_axis": "at 50° to its shortest bond (to La)", "isotope": "197Au", "quadrupole_coupling_size_MHz": 94.7, "highest_NQR_line_MHz": 48.6}}}, "structure": {"cell": {"a": 15.229, "b": 8.009, "c": 6.992, "beta": 107.8}, "sites": [["La", "4i", 0.1083, 0, 0.4055], ["La", "4i", 0.3949, 0, 0.5686], ["La", "8j", 0.1094, 0.2356, 0.9038], ["Co", "2a", 0, 0, 0], ["Co", "4h", 0, 0.2542, 0.5], ["Au", "4i", 0.2594, 0, 0.8275]], "relaxed_in": "r²SCAN", "starting_structure": "a calculated one from the Alexandria database"}, "ground_state": {"method": "r²SCAN", "program": "dft", "energy_above_hull_meV_per_atom": 114, "magnetic_order": "none"}, "notes_on_the_results": {"notes": ["By Löwdin's projections in the DFT code, Au's d orbitals hold 9.59 electrons, and dxy + dx²−y² − (dxz + dyz)/2 − dz² is +0.03, with z along the axis of Vzz. These counts move charge from anions to cations, so they compare only between sites with like neighbours, and to about 0.03 electron. A positive imbalance makes Vzz more positive, but uneven p orbitals, which aren't counted, often outweigh it.", "The gradient at Au is less sure than the known error says. Those of linear gold(I) were 11 to 38% too small, and those of square-planar gold(III) up to 1.9 mm/s off, most of all where the measured one is near zero.", "At La1, La2, La3, Co1 and Co2, a coarser mesh of k-points may change the gradient by up to a quarter, or by 0.04 × 10²¹ V/m² where it is small.", "Where the asymmetry is near 1, Vzz's sign and axis say little."]}, "run_times": {"this_property": ["r²SCAN single point with electric field gradients (13 atoms, 512 k-points): 97 s on 16 vCPUs (Intel Xeon).", "r²SCAN single point with electric field gradients on a coarser k-mesh as a check (13 atoms, 216 k-points): 3.5 min on 4 vCPUs (Intel Xeon).", "r²SCAN single point (13 atoms, 216 k-points): 36 s on 16 vCPUs (AMD EPYC).", "Together these used 49 vCPU-minutes."]}}